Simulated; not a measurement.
{"material": "amorphous HfAl₂O₅", "defect": "interstitial H", "method": "These results are calculated by density functional theory, in the hybrid HSE06 unless a key names another functional. The film is modelled by 6 periodic cells, with no surface, which were chosen from 8 for a low energy and a wide gap. First the learned potential PET-MAD-S 1.6 quenched them from the melt at about 70 K/ps, with springs to keep hot anions from pairing. r²SCAN then aged each by keeping whichever of over 100 local disturbances lowered it, and r²SCAN+rVV10 relaxed it to zero stress. Plain r²SCAN then relaxed its atoms once more. Each site is a random hollow of a cell. The film only relaxes about the defect, and isn't melted or annealed with it, so an impurity that was there during growth may be bonded otherwise. The search can move the defect by a bond or more, and to another place at each charge. Our plane-wave PAW DFT code relaxed each charge at fixed volume and spin, first in r²SCAN (500 eV) from distorted starts and from the neighbouring charges' structures, and then in HSE06 (450 eV) from the best of those, at the k-point (¼, ¼, ¼), with Γ too for the band edges. Spin–orbit coupling and zero-point motion are left out. Charged cells have Kumagai and Oba's correction, and vertical levels that of Gake et al., both in our own code, with the film's dielectric constants from perturbation theory in r²SCAN, at Γ in one to three of its cells.", "known_error": "In our tests, mostly on vacancies, H and main-group guests in oxides and nitrides, a site's thermodynamic level in HSE06 moved by 0.05 eV in VASP at the same structures (root mean square), by 0.2 in a cell four times as large, and by 0.2 with 60% more starts, which moved a mean of six sites by 0.1. Most hardly moved, and a few by 1 eV or more. Those starts moved HSE06's vertical levels by 0.4 eV, and formation energies in both HSE06 and r²SCAN by 0.2, apart from two sites in Si₃N₄. Where we compared them, HSE06's gaps of such cells lay from about 1.5 eV under measured ones (SiO₂ and AlN) to about 1 over (Nb₂O₅), so whether a level near an edge is in a real film's gap isn't settled.", "check_against_measurements": "In HSE06, eleven vertical levels in amorphous oxides were 0.9 eV from measured absorption, photoemission and detrapping energies (root mean square), which misses our bar of 0.6, though an absorption also has the attraction that these leave out. The error in a change was 1.2 eV, against 2.1 for predicting none. HSE06's thermodynamic levels in two silicate glasses failed against redox potentials in melts: under 80% of pairs were in order, and changes were worse than predicting none. A melt compensates each charge and these cells don't, and the errors follow the defect's charge, by about 1 eV for each unit.", "definitions": "A level is the Fermi level at which two relaxed charges are equal in energy, whatever barrier lies between them. A vertical level keeps the atoms of its first charge, and has no attraction between electron and hole. Each method's edges are its own highest filled and lowest empty levels of the same cell with nothing added. They can be tail states, and they and the film's own traps can lie on the miscoordinated atoms that a fast quench leaves. U is the level at which a charge gains an electron less that at which it loses one. It is given only at sites where every carrier is on or beside the defect, so its mean needn't be the difference of the mean levels. A carrier counts as spread if under about half of it lies in a sphere of 15 atoms' volume. So small a cell can't hold a shallow, hydrogen-like state. A state with no unpaired electron is spin-restricted. Each method has its own state of each charge, which is the lowest that it found, except that one with a spread carrier has to be 0.7 eV lower to count, and one with a carrier trapped elsewhere 0.5 eV. Charges that weren't tried can be lower, as the film itself can trap further carriers. A bond is any contact within 0.45 Å of the covalent radii's sum that no third atom bridges at over 80°. Formation energies have the Fermi level at the method's own valence edge, and exchange atoms with H₂ molecules. They leave out what the glass itself gained, where undoing the defect shows a gain. An atom's spin or share is that in its Voronoi cell.", "charges_tried": ["+1", "0", "−1"], "site": "5 of 12", "place_angstrom": [6.2, 3.97, 4.0], "the_host_cells_atoms_by_number_of_bonds_in_r2scan": {"Al": {"4": 15, "5": 12, "6": 1}, "Hf": {"5": 1, "6": 10, "7": 3}, "O": {"2": 6, "3": 56, "4": 8}}, "structure_before_relaxing_made_from_the_r2scan_host": {"lattice_angstrom": [[10.618, 0.159, -0.004], [0.159, 11.308, 0.23], [-0.005, 0.229, 10.898]], "positions_angstrom": {"Al1": [0.99, 9.96, 5.15], "Al2": [2.52, 11.26, 3.13], "Al3": [4.6, 9.72, 4.42], "Al4": [9.24, 10.96, 9.61], "Al5": [4.25, 2.27, 3.97], "Al6": [3.45, 5.4, 7.94], "Al7": [0.37, 10.29, 1.71], "Al8": [7.95, 9.86, 1.03], "Al9": [1.33, 5.86, 6.26], "Al10": [2.02, 4.98, 10.68], "Al11": [8.77, 0.58, 6.3], "Al12": [4.76, 6.37, 10.6], "Al13": [8.96, 1.45, 0.62], "Al14": [5.3, 5.09, 2.77], "Al15": [1.32, 0.73, 10.4], "Al16": [6.18, 1.04, 2.01], "Al17": [0.28, 8.64, 10.12], "Al18": [4.34, 3.21, 1.13], "Al19": [1.11, 1.17, 5.49], "Al20": [1.08, 3.37, 8.15], "Al21": [9.32, 8.65, 3.55], "Al22": [3.36, 9.65, 9.55], "Al23": [10.14, 5.83, 8.77], "Al24": [3.46, 7.29, 4.1], "Al25": [6.49, 0.38, 4.96], "Al26": [2.28, 7.64, 0.85], "Al27": [2.99, 8.5, 6.92], "Al28": [2.62, 1.19, 8.22], "Hf29": [7.99, 7.47, 10.2], "Hf30": [9.93, 8.75, 7.07], "Hf31": [6.82, 5.94, 7.63], "Hf32": [9.13, 1.92, 3.62], "Hf33": [6.51, 9.34, 7.4], "Hf34": [1.32, 2.82, 2.35], "Hf35": [6.52, 7.05, 4.59], "Hf36": [5.72, 0.67, 9.84], "Hf37": [5.57, 2.73, 7.17], "Hf38": [8.48, 2.88, 8.6], "Hf39": [5.12, 9.12, 1.51], "Hf40": [1.18, 5.87, 3.1], "Hf41": [9.1, 4.32, 5.71], "Hf42": [8.8, 5.41, 2.33], "O43": [9.84, 7.03, 2.91], "O44": [-0.4, 8.75, 5.03], "O45": [10.76, 5.18, 5.09], "O46": [4.16, 9.29, 8.01], "O47": [4.97, 4.94, 0.99], "O48": [6.89, 5.74, 3.03], "O49": [3.45, 5.52, 9.72], "O50": [10.42, 11.64, 10.9], "O51": [6.49, 10.65, 1.79], "O52": [8.18, 5.79, 0.59], "O53": [8.33, 10.14, 6.82], "O54": [2.52, 7.51, 2.63], "O55": [5.89, 7.5, 6.52], "O56": [1.64, 2.17, 9.41], "O57": [6.76, 1.24, 6.45], "O58": [10.59, 6.75, 7.27], "O59": [5.05, 4.78, 7.62], "O60": [10.23, 1.65, 1.87], "O61": [4.64, 5.96, 4.13], "O62": [2.31, 4.28, 3.22], "O63": [3.49, 8.68, 5.24], "O64": [6.07, 6.77, 9.51], "O65": [2.81, 6.82, 7.22], "O66": [4.97, 3.37, 2.82], "O67": [10.62, 11.42, 5.97], "O68": [7.7, 8.43, 4.06], "O69": [5.77, 10.23, 5.6], "O70": [8.99, 0.97, 8.14], "O71": [7.84, 5.96, 5.76], "O72": [7.95, 7.96, 8.06], "O73": [8.13, 0.37, 4.42], "O74": [9.1, 2.97, 10.39], "O75": [4.14, 7.57, 0.55], "O76": [10.39, 9.83, 8.73], "O77": [0.83, 8.78, 0.91], "O78": [2.26, -0.05, 4.84], "O79": [2.14, 8.4, 9.92], "O80": [8.38, 5.52, 8.87], "O81": [8.55, 3.84, 3.77], "O82": [9.14, 2.3, 5.74], "O83": [1.06, 10.2, 3.36], "O84": [5.16, 8.28, 3.45], "O85": [6.88, 8.38, 0.8], "O86": [0.81, 4.68, 9.48], "O87": [9.29, 9.92, 2.24], "O88": [1.63, 1.9, 6.98], "O89": [1.64, 6.0, 0.91], "O90": [4.33, 1.43, 8.38], "O91": [7.76, 1.75, 1.97], "O92": [5.18, 1.71, 0.68], "O93": [10.57, 4.48, 2.12], "O94": [4.48, 10.43, 10.74], "O95": [1.75, 0.12, 1.15], "O96": [4.0, 10.35, 2.89], "O97": [7.82, 0.41, 10.65], "O98": [10.08, 7.26, 9.83], "O99": [0.55, 2.11, 4.11], "O100": [2.31, 11.07, 9.36], "O101": [10.04, 3.94, 7.63], "O102": [2.12, 4.47, 7.22], "O103": [8.93, 9.39, 10.57], "O104": [7.35, 3.9, 7.08], "O105": [2.63, 3.32, 0.68], "O106": [5.53, 1.03, 3.66], "O107": [4.38, 2.61, 5.63], "O108": [2.01, 6.57, 4.81], "O109": [2.95, 1.66, 2.95], "O110": [6.58, 10.49, 9.0], "O111": [6.56, 2.34, 9.05], "O112": [1.36, 9.09, 6.71], "H113": [6.2, 3.97, 4.0]}}, "gap_in_hse06_ev": 5.74, "gap_in_r2scan_ev": 4.64, "levels": [{"charges": "+1/0", "above_valence_edge_in_hse06_ev": 5.63, "below_conduction_edge_in_hse06_ev": 0.11, "above_valence_edge_in_r2scan_ev": 4.72}, {"charges": "0/−1", "above_valence_edge_in_hse06_ev": 2.59, "below_conduction_edge_in_hse06_ev": 3.15, "above_valence_edge_in_r2scan_ev": 1.72}, {"charges": "+1/−1", "above_valence_edge_in_hse06_ev": 4.11, "below_conduction_edge_in_hse06_ev": 1.63, "above_valence_edge_in_r2scan_ev": 3.22}], "vertical_levels": [{"from_charge": "0", "to_charge": "+1", "above_valence_edge_in_hse06_ev": 3.21, "below_conduction_edge_in_hse06_ev": 2.53}, {"from_charge": "−1", "to_charge": "0", "above_valence_edge_in_hse06_ev": 0.09, "below_conduction_edge_in_hse06_ev": 5.66}], "u_by_charge_in_hse06_ev": {"0": -3.04}, "states_in_hse06": [{"charge": "+1", "unpaired_electrons": 0, "carriers": "on or beside the defect", "lowest_of_the_charges_tried_at_fermi_levels": "below 4.11 eV", "formation_energy_in_hse06_ev": -3.71, "formation_energy_in_r2scan_ev": -2.82, "correction_included_in_hse06_ev": 0.16, "bonds_of_the_added_H": "O at 0.96 Å", "unpaired_electrons_tried_in_either_method": [0], "starts": {"HSE06": 1, "r²SCAN": 26}, "largest_force_ev_per_angstrom": 0.016, "relaxed_positions_of_atoms_that_moved_over_0.15_angstrom": {"Hf34": [1.27, 2.69, 2.29], "O95": [1.71, 0.26, 1.19], "H113": [2.59, 4.21, 4.27]}}, {"charge": "0", "unpaired_electrons": 1, "carriers": "on or beside the defect", "formation_energy_in_hse06_ev": 1.92, "formation_energy_in_r2scan_ev": 1.91, "bonds_of_the_added_H": "O at 0.99 Å", "atoms_with_most_spin": [{"atom": "Al5", "spin": 0.33, "from_the_added_atom_angstrom": 2.4, "bonds": "O at 1.77, O at 1.81, O at 1.85, O at 1.92 Å"}, {"atom": "H113", "spin": 0.24}], "other_minima": [{"uncorrected_energy_over_this_in_hse06_ev": -0.43, "unpaired_electrons": 1, "carriers": "some trapped elsewhere in the film"}], "unpaired_electrons_tried_in_either_method": [1], "starts": {"HSE06": 2, "r²SCAN": 29}, "largest_force_ev_per_angstrom": 0.022, "relaxed_positions_of_atoms_that_moved_over_0.15_angstrom": {"Al2": [2.52, 11.28, 2.98], "Al3": [4.64, 9.93, 4.38], "Al5": [4.05, 2.13, 4.1], "Al12": [4.77, 6.23, 10.69], "Al18": [4.13, 3.02, 1.37], "Al19": [1.2, 1.29, 5.38], "Al25": [6.18, 0.71, 5.22], "Hf34": [1.13, 2.73, 2.2], "Hf37": [5.67, 2.73, 7.38], "O47": [4.84, 4.79, 1.1], "O51": [6.43, 10.65, 1.64], "O57": [6.92, 1.17, 6.8], "O66": [4.94, 3.26, 3.0], "O67": [10.59, 11.57, 5.74], "O69": [5.71, 10.36, 5.74], "O70": [9.14, 0.94, 8.16], "O73": [7.84, 0.55, 4.55], "O78": [2.31, 0.04, 4.69], "O96": [3.89, 10.24, 2.76], "O106": [5.25, 0.7, 3.63], "O107": [5.0, 2.12, 5.6], "O109": [2.95, 1.72, 2.67], "H113": [2.55, 3.94, 4.11]}}, {"charge": "−1", "unpaired_electrons": 0, "lowest_of_the_charges_tried_at_fermi_levels": "above 4.11 eV", "formation_energy_in_hse06_ev": 4.51, "formation_energy_in_r2scan_ev": 3.63, "correction_included_in_hse06_ev": 0.08, "bonds_of_the_added_H": "Al at 1.62, Al at 1.84 Å", "other_minima": [{"uncorrected_energy_over_this_in_hse06_ev": 0.25, "unpaired_electrons": 0}], "unpaired_electrons_tried_in_either_method": [0], "starts": {"HSE06": 2, "r²SCAN": 21}, "largest_force_ev_per_angstrom": 0.024, "relaxed_positions_of_atoms_that_moved_over_0.15_angstrom": {"Al1": [0.98, 10.09, 5.07], "Al2": [2.52, 11.27, 2.95], "Al3": [4.64, 9.95, 4.37], "Al5": [4.01, 2.12, 4.1], "Al12": [4.77, 6.22, 10.69], "Al14": [5.21, 4.99, 2.87], "Al18": [4.1, 3.01, 1.4], "Al19": [1.32, 1.37, 5.35], "Al25": [6.21, 0.73, 5.21], "Hf37": [5.67, 2.72, 7.37], "O47": [4.82, 4.8, 1.12], "O51": [6.43, 10.66, 1.62], "O57": [6.93, 1.17, 6.8], "O64": [6.07, 6.64, 9.59], "O66": [4.9, 3.27, 3.03], "O67": [10.63, 11.63, 5.73], "O69": [5.72, 10.38, 5.75], "O70": [9.15, 0.91, 8.16], "O73": [7.86, 0.55, 4.55], "O78": [2.34, 0.02, 4.67], "O96": [3.9, 10.23, 2.76], "O99": [0.5, 2.24, 4.07], "O106": [5.25, 0.7, 3.63], "O107": [5.04, 2.15, 5.57], "O109": [2.96, 1.69, 2.63], "O112": [1.38, 9.23, 6.65], "H113": [2.71, 2.52, 4.99]}}]}